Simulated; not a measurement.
{"formula": "Y4Zr3O12", "space_group": "P1", "property": "spontaneous polarisation and its reversal", "method": {"name": "r²SCAN, by the Berry phase along a path from a relaxed non-polar structure, at 0 K", "program": "The DFT code, with our own scripts for that structure, the path, the branch and the barrier", "known_error": "In our tests on 22 ferroelectric phases, the polarisation at 0 K was typically 28% from the one measured at finite temperature and usually too high, by half or more in all five with barriers under 5 meV per atom. At worst it was 6.6 times the measured one in SrBi₂Ta₂O₉ and 3.5 times in Sn₂P₂S₆, or 1.9 and 2.3 times other published values, which we took up only after seeing those misses. No measurement tests the barrier or the field."}, "notes": ["The polarisation by this route is the change from the reference, a non-polar structure halfway to the reversed crystal, on the one branch that the Berry phase follows over 7 points of a path from there to the crystal, which are interpolated and not relaxed. It is the charge that this route carries, and one that moves other atoms, or turns whole molecules, can give another size or the opposite sign.", "The components add as vectors along the cell's oblique axes, and so aren't projections.", "The reference was relaxed with its symmetry held, and is given with its own axes, origin and order of sites.", "The shifts of the crystal's sites run from the reference to the crystal, and are measured from the mean of the O atoms.", "The reference is the top of the path. Another route could be easier.", "The ideal field comes from the path's steepest slope of the energy against the polarisation, with the whole crystal turning over at once. Real crystals switch at far lower fields, by moving the walls between domains, if they don't break down first.", "Of three far references that were found, DFT was given only the two that a learned potential, PET-OMat, chose after relaxing each itself. No value here is the potential's.", "Beside a near reference, a far one is taken for the top of the polar well only where a firm path with a low barrier leads to it.", "The remaining notes are on the crystal's structure and ground state.", "The gap in r²SCAN is typically 20 to 30% too narrow, by our tests."], "caution": "Some of these results are doubtful; see the notes after them.", "structure": {"cell": {"a": 6.373, "b": 6.394, "c": 6.392, "alpha": 98.85, "beta": 99.26, "gamma": 99.69}, "sites": [["Y", "1a", 0, 0, 0], ["Y", "1a", 0.0912, 0.2527, 0.5551], ["Y", "1a", 0.3928, 0.7812, 0.7246], ["Y", "1a", 0.5581, 0.0796, 0.2558], ["Zr", "1a", 0.3122, 0.5295, 0.1651], ["Zr", "1a", 0.7021, 0.3934, 0.8627], ["Zr", "1a", 0.8401, 0.7004, 0.4696], ["O", "1a", 0.0188, 0.3544, 0.954], ["O", "1a", 0.106, 0.9509, 0.679], ["O", "1a", 0.1141, 0.5733, 0.4223], ["O", "1a", 0.2724, 0.2283, 0.2738], ["O", "1a", 0.2769, 0.8077, 0.0493], ["O", "1a", 0.3815, 0.4461, 0.8044], ["O", "1a", 0.5209, 0.783, 0.4239], ["O", "1a", 0.6262, 0.0795, 0.9188], ["O", "1a", 0.6447, 0.4837, 0.1815], ["O", "1a", 0.7534, 0.3165, 0.5493], ["O", "1a", 0.7715, 0.7043, 0.7838], ["O", "1a", 0.8764, 0.9546, 0.2981]], "relaxed_in": "r²SCAN", "starting_structure": "a calculated one from the Materials Project"}, "values": {"spontaneous_polarisation_μC_per_cm2": null, "switching_barrier_upper_bound_meV_per_atom": 95.2, "polar_well_depth_upper_bound_meV_per_atom": 95.2, "ideal_switching_field_upper_bound_MV_per_cm": 48.2, "polarisation_by_this_route_μC_per_cm2": 37.3, "its_components_along_the_axes_μC_per_cm2": {"a": 33.7, "b": 19.7, "c": -4.3}, "quanta_between_branches_μC_per_cm2": {"a": 41.0, "b": 41.1, "c": 41.1}, "shifts_along_the_polarisation_Å": {"Y1": 0.24, "Y2": 0.11, "Y3": -0.01, "Y4": 0.43, "Zr1": 0.4, "Zr2": 0.33, "Zr3": 0.12, "O1": 0.21, "O2": -0.92, "O3": 0.14, "O4": 0.05, "O5": 0.31, "O6": 0.1, "O7": 0.24, "O8": 0.2, "O9": -0.64, "O10": 0.2, "O11": -0.03, "O12": 0.14}, "reference_band_gap_eV": 3.79, "reference_energy_above_the_crystal_meV_per_atom": 95.2, "reference_structure": {"space_group": "P-1", "cell": {"a": 6.274, "b": 6.424, "c": 6.548, "alpha": 101.46, "beta": 98.3, "gamma": 96.58}, "sites": [["Y", "2i", 0.137, 0.2702, 0.5294], ["Y", "2i", 0.4184, 0.8382, 0.7385], ["Zr", "1a", 0, 0, 0], ["Zr", "2i", 0.2959, 0.5812, 0.1621], ["O", "1c", 0, 0.5, 0], ["O", "1f", 0.5, 0, 0.5], ["O", "2i", 0.1015, 0.0146, 0.7168], ["O", "2i", 0.1871, 0.6234, 0.4502], ["O", "2i", 0.2369, 0.2534, 0.2055], ["O", "2i", 0.3022, 0.8648, 0.0537], ["O", "2i", 0.3865, 0.4744, 0.7981]]}}, "ground_state": {"method": "r²SCAN", "program": "dft", "energy_above_hull_meV_per_atom": 7, "magnetic_order": "none"}, "notes_on_the_results": {"notes": ["The polarisation is given as this route's and not as the crystal's, since the crystal nearly has a centre of symmetry but for the order of its elements. The route takes ions to other sites, and the crystal's own distortion may give far less.", "The path has a gap at every point that was calculated.", "The search went on to far references, which take a large shear, or a shift of over 1.2 Å for some atom or 0.56 Å as a root mean square. Their paths' values are printed only for comparison, since a real crystal may well not switch by so long a route.", "A far one, in space group P-1, lies 7.3 meV per atom below the crystal. Its unrelaxed path's barrier is 446 meV per atom from the crystal's side and 454 from that lower structure's, and it carries 137 μC/cm².", "A far reference lies below the crystal, so the crystal is at best metastable.", "The remaining notes are on the crystal's structure and ground state.", "The crystal lies 7 meV per atom above another structure of this formula, one from the Materials Project in space group P-1."]}, "run_times": {"this_property": ["r²SCAN relaxation, 4 runs (19 atoms, 48 k-points): from 9 s (2 steps) to 32 s (17 steps) on 16 vCPUs (AMD EPYC), summing to 75 s.", "r²SCAN single point, 3 runs (19 atoms, 168 k-points): 11 to 17 s each on 16 vCPUs (AMD EPYC), summing to 42 s.", "r²SCAN single point with band energies, 5 runs (19 atoms, 48 k-points): from 8 s (bands at 15 k-points) to 16 s (bands at 155 k-points) on 16 vCPUs (AMD EPYC), summing to 58 s.", "r²SCAN single point with Berry-phase polarisation, 4 runs (19 atoms, 4×4×4 k-mesh): 27 to 36 s each on 16 vCPUs (AMD EPYC), summing to 2.1 min.", "r²SCAN single point with Berry-phase polarisation, 13 runs (19 atoms, 4×4×4 k-mesh): 57 to 95 s each on 4 vCPUs (AMD EPYC), summing to 17 min.", "The learned potential PET-OMat, screening of polarisation-switching paths (19 atoms, 3 paths): 35 s on 4 vCPUs (AMD EPYC).", "Together these used 2.5 vCPU-hours."]}}